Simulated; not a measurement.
{"formula": "C14H15NOS", "space_group": "Pc", "property": "relaxed structure and formation energy", "method": {"name": "r²SCAN+rVV10", "program": "dft", "known_error": "On molecular and organic crystals with hydrogen in our tests, none with a Hubbard U, it put 14 formation energies 0.1 eV per atom below their measured enthalpies, and made volumes 5% too small, on average. Its competing phases and elements may have used any of our builds. Put on one zero, their energies agreed within 0.13 meV per atom in nine of ten, but about one magnetic run in fifty ended in another state."}, "notes": ["The hull is built from a list of measured and predicted phases of these elements, in the same method. Most of those were relaxed by a learned potential and then loosely by DFT, which in a few left the potential's cell as it was.", "The formation energy leaves out zero-point energy, which matters with so much hydrogen, and in our tests those of compounds rich in N–H bonds lay 0.06 to 0.19 eV per atom below their measured enthalpies.", "The cohesive energy is relative to free atoms, and not to free molecules.", "An organic compound can lie far above the hull and still keep, since its bonds change only over high barriers.", "The groups are judged by their atoms' distances, and leave out bonds to metals.", "A label such as C1 counts that element's sites, in the structure's order.", "The formation energy is relative to graphite, H₂ molecules, O₂ molecules, N₂ molecules and orthorhombic S₈.", "Our list of phases has no other structure of this formula, so none was compared.", "In a crystal of molecules, the gap in r²SCAN+rVV10 was typically 35 to 45% narrower than by G₀W₀ in our tests."], "values": {"formation_energy_eV_per_atom": -0.106, "energy_above_hull_meV_per_atom": 151, "cohesive_energy_eV_per_atom": 4.91, "band_gap_eV": 3.62, "gap_is_direct": false, "least_direct_gap_eV": 3.68, "density_g_per_cm3": 1.36, "volume_Å3_per_atom": 9.38, "magnetic_order": "none", "covalent_groups_of_non_metals_per_formula_unit": {"C14H15NOS": 1}, "dimensions_of_bonding": 0, "is_polar": true, "nearest_neighbours_Å": {"H–O": 1.0, "H–N": 1.02, "C–H": 1.08, "C–O": 1.35, "C–C": 1.39, "C–S": 1.77}, "neighbours": {"C1": "2 H at 1.09 Å (106° apart) and 2 C at 1.50 and 1.53 Å (C–C–C 115°)", "C2, C4, C5, C7, C9, C10, C11 and C12": "1 H at 1.08 to 1.09 Å and 2 C at 1.39 to 1.40 Å (C–C–C 119 to 122°)", "C3": "3 C (2 at 1.40 and 1 at 1.50 Å)", "C6": "2 C at 1.39 and 1.40 Å and 1 N at 1.41 Å", "C8": "1 O at 1.35 Å and 2 C at 1.40 Å", "C13": "2 C at 1.40 Å (119° apart) and 1 S at 1.77 Å", "C14": "2 H at 1.09 Å (108° apart), 1 C at 1.53 Å and 1 S at 1.83 Å (C–C–S 109°)", "H1, H2, H3, H5, H8, H9, H10, H11, H12, H13, H14 and H15": "1 C at 1.08 to 1.09 Å", "H4": "1 N at 1.02 Å", "H6": "1 N at 1.02 Å, facing 1 O at 2.03 Å (N–H···O 174°)", "H7": "1 O at 1.00 Å, facing 1 N at 1.76 Å (O–H···N 158°)", "O": "1 H at 1.00 Å and 1 C at 1.35 Å", "N": "2 H at 1.02 Å (109° apart) and 1 C at 1.41 Å", "S": "2 C at 1.77 and 1.83 Å (101° apart)"}, "lowest_mixture_of_other_formulas": [{"formula": "C", "share_of_atoms": 0.367}, {"formula": "CH4", "space_group": "I-43m", "share_of_atoms": 0.352, "formation_energy_eV_per_atom": -0.258, "structure_is_from": "the Materials Project"}, {"formula": "(NH4)2S", "space_group": "Fm-3m", "share_of_atoms": 0.129, "formation_energy_eV_per_atom": -0.377, "structure_is_from": "OQMD"}, {"formula": "H2O", "space_group": "R-3", "share_of_atoms": 0.094, "formation_energy_eV_per_atom": -1.067, "structure_is_from": "the Materials Project"}, {"formula": "(NH4)2S5", "space_group": "P2_1/c", "share_of_atoms": 0.059, "formation_energy_eV_per_atom": -0.3, "structure_is_from": "the Materials Project"}], "energy_above_that_mixture_meV_per_atom": 151}, "structure": {"cell": {"a": 12.583, "b": 5.703, "c": 8.365, "beta": 90.42}, "sites": [["C", "2a", 0, 0.028, 0], ["C", "2a", 0.0378, 0.3488, 0.6521], ["C", "2a", 0.0693, 0.125, 0.6039], ["C", "2a", 0.103, 0.486, 0.7486], ["C", "2a", 0.1692, 0.0461, 0.6534], ["C", "2a", 0.2022, 0.4035, 0.7993], ["C", "2a", 0.2352, 0.182, 0.7496], ["C", "2a", 0.4813, 0.2572, 0.1112], ["C", "2a", 0.52, 0.0857, 0.0073], ["C", "2a", 0.5481, 0.4357, 0.1658], ["C", "2a", 0.6244, 0.095, 0.9563], ["C", "2a", 0.6528, 0.4434, 0.1144], ["C", "2a", 0.6918, 0.2744, 0.0092], ["C", "2a", 0.8915, 0.0855, 0.0704], ["H", "2a", 0.0426, 0.1904, 0.9746], ["H", "2a", 0.0766, 0.3423, 0.2872], ["H", "2a", 0.1968, 0.1241, 0.1142], ["H", "2a", 0.2333, 0.3228, 0.4475], ["H", "2a", 0.313, 0.1167, 0.7847], ["H", "2a", 0.3117, 0.4476, 0.9751], ["H", "2a", 0.356, 0.3373, 0.2462], ["H", "2a", 0.4671, 0.0531, 0.4674], ["H", "2a", 0.5183, 0.4311, 0.7468], ["H", "2a", 0.6539, 0.0366, 0.374], ["H", "2a", 0.7047, 0.4166, 0.6554], ["H", "2a", 0.8423, 0.0712, 0.5816], ["H", "2a", 0.8983, 0.1665, 0.1885], ["H", "2a", 0.9609, 0.4165, 0.6144], ["H", "2a", 0.9864, 0.0562, 0.3842], ["O", "2a", 0.3771, 0.2445, 0.1498], ["N", "2a", 0.2716, 0.4561, 0.3916], ["S", "2a", 0.8235, 0.2914, 0.9365]], "relaxed_in": "r²SCAN+rVV10", "before_relaxation": {"source": "a measured one from the Crystallography Open Database", "space_group": "Pc", "cell": {"a": 12.634, "b": 5.864, "c": 8.567, "beta": 90.35}, "sites": [["C", "2a", 0, 0.0115, 0], ["C", "2a", 0.0398, 0.3507, 0.6559], ["C", "2a", 0.0702, 0.1329, 0.6043], ["C", "2a", 0.1054, 0.4799, 0.7539], ["C", "2a", 0.1693, 0.0516, 0.6524], ["C", "2a", 0.2036, 0.3938, 0.8024], ["C", "2a", 0.2358, 0.1789, 0.7495], ["C", "2a", 0.4849, 0.2568, 0.1222], ["C", "2a", 0.5202, 0.093, 0.0159], ["C", "2a", 0.5548, 0.424, 0.1781], ["C", "2a", 0.6243, 0.0968, 0.9642], ["C", "2a", 0.6592, 0.4265, 0.1248], ["C", "2a", 0.6948, 0.2645, 0.0174], ["C", "2a", 0.8935, 0.0733, 0.07], ["H", "2a", 0.0381, 0.154, 0.9744], ["H", "2a", 0.0832, 0.3734, 0.2876], ["H", "2a", 0.1919, 0.0944, 0.1179], ["H", "2a", 0.2424, 0.362, 0.4513], ["H", "2a", 0.3028, 0.1199, 0.7797], ["H", "2a", 0.3038, 0.447, 0.9623], ["H", "2a", 0.3693, 0.335, 0.2403], ["H", "2a", 0.4729, 0.0212, 0.4789], ["H", "2a", 0.5315, 0.4657, 0.7515], ["H", "2a", 0.6478, 0.0152, 0.3922], ["H", "2a", 0.7066, 0.4599, 0.662], ["H", "2a", 0.8498, 0.0658, 0.5816], ["H", "2a", 0.9041, 0.1411, 0.1748], ["H", "2a", 0.9734, 0.4113, 0.6236], ["H", "2a", 0.9875, 0.0718, 0.401], ["O", "2a", 0.3808, 0.2481, 0.1633], ["N", "2a", 0.2738, 0.4733, 0.3962], ["S", "2a", 0.8258, 0.2765, 0.9432]]}}, "measured": ["Measured at 100 K: a = 12.634 Å, b = 5.864 Å, c = 8.567 Å and β = 90.35° (Journal of the American Chemical Society, 2003; COD 4114396). The relaxed volume is 5.4% smaller. In the measured cell, the relaxed fractional coordinates put every atom but H within 0.12 Å of its measured place, and every H within 0.26 Å. A measured place of H is often rough, above all where it was found with X-rays, which hardly see H and put it too near the atom that it is bonded to."], "notes_on_the_results": {"notes": ["DFT reaches this structure both by itself and after a learned potential has taken the relaxation's first steps. No distortion of lower symmetry was looked for, except any that an order of spins or orbitals brings, so the crystal may be unstable against one.", "Its volume ends 5% smaller than in the measured structure from which it began. The calculation leaves out thermal and zero-point expansion.", "The strongest bonds, judged by their lengths, form separate C₁₄H₁₅ONS groups, and the shortest contact between those is H–N at 1.76 Å. Between atoms other than H it is O–N at 2.71 Å.", "No moments survive from a start with parallel spins.", "The band gap is indirect, from the zone-boundary point k = (0.5, 0.5, 0) to the zone-boundary point k = (0.5, 0, 0). The least direct gap lies at the zone-boundary point k = (0.5, 0, 0). Here k is in the reciprocal axes of the conventional cell."]}, "run_times": {"relaxation_and_ground_state": ["The learned potential PET-MAD, first guess at the structure, which DFT may not use (64 atoms): 41 s on 4 vCPUs (AMD EPYC).", "r²SCAN+rVV10 single point, 2 runs (64 atoms, 18 k-points, spin-polarised): 19 to 20 s each on 16 vCPUs (AMD EPYC).", "r²SCAN+rVV10 relaxation, 4 runs (64 atoms): from 17 s (18 k-points, 2 steps) to 44 s (18 k-points, 13 steps) on 16 vCPUs (AMD EPYC), summing to 2.0 min.", "r²SCAN+rVV10 single point with band energies, 2 runs (64 atoms, 18 k-points): 25 s (bands at 33 k-points) and 35 s (bands at 55 k-points) on 16 vCPUs (AMD EPYC).", "Together these used 61 vCPU-minutes."]}}